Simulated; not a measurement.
{"formula": "BaCr2S4", "space_group": "Pmmn", "property": "refractive index and optical absorption", "method": {"name": "r²SCAN by independent particles, moved to HSE06's gap, without excitons, local fields, phonons or spin–orbit coupling", "program": "dft", "known_error": "We have no test on magnets, and in our tests on 54 other crystals with direct gaps over 1.2 eV, it missed the refractive index measured below the gap by 3% on average."}, "notes": ["In a magnet one shift for all transitions is crude, and those within an ion's own shell, which colour many such crystals, are missing.", "HSE06 can open a false gap in a magnetic chalcogenide, pnictide or intermetallic compound of V, Cr, Fe, Co or Ni that is really a metal, or make a real gap far too wide: in one of our tests three times the measured one.", "The onsets share the error of HSE06's gap. In our tests on 44 magnetic insulators of 3d metals, HSE06 missed the measured gap, mostly an edge of absorption, by 0.7 eV on average, and was usually too wide.", "Coordinates of k are in the reciprocal axes of the conventional cell.", "The remaining notes are on the crystal's structure and ground state.", "r²SCAN can choose the wrong magnetic order, or give one to a crystal that really has none."], "caution": "The crystal's structure or ground state is in some doubt; see the notes after the results.", "structure": {"origin_choice": 2, "cell": {"a": 7.128, "b": 14.455, "c": 6.19}, "sites": [["Ba", "2a", 0.25, 0.25, 0.1391], ["Ba", "2b", 0.25, 0.75, 0.4689], ["Cr", "4c", 0, 0, 0], ["Cr", "4e", 0.25, 0.0019, 0.4971], ["S", "4e", 0.25, 0.0891, 0.826], ["S", "4e", 0.25, 0.5875, 0.1615], ["S", "8g", 0.001, 0.5905, 0.6662]], "relaxed_in": "r²SCAN", "starting_structure": "a guess, made by putting other elements into another crystal's structure, and relaxing or resizing it with learned potentials"}, "values": {"refractive_index_at_long_wavelengths": 2.59, "electronic_permittivity": 6.72, "refractive_index_at_589_nm": 2.91, "refractive_index_at_589_nm_by_polarisation": {"along a": 2.98, "along b": 2.76, "along c": 3.0}, "birefringence_at_long_wavelengths": 0.139, "birefringence_at_589_nm": 0.238, "abbe_number": null, "onset_of_direct_absorption_at_1_per_μm_eV": 2.53, "onset_above_band_gap_eV": 0.05, "onset_of_direct_absorption_at_10_per_μm_eV": 2.61, "direct_absorption_at_589_nm_per_μm": 0, "efficiency_of_an_ideal_solar_cell_0.5_μm_thick_by_direct_absorption_percent": 11.9}, "ground_state": {"method": "r²SCAN", "program": "dft", "energy_above_hull_meV_per_atom": 0, "magnetic_order": "antiferromagnetic", "kind_of_order_is_decided_in_this_method": false}, "notes_on_the_results": {"notes": ["Every transition is moved up by 0.56 eV, which makes the least direct gap 2.49 eV, as in HSE06. That is also its band gap.", "The transition across r²SCAN's least direct gap, at a point near k = (0.08, 0.5, 0), is weak: its Kane energy 2|p|²/m is 0.03 eV, as a mean over polarisations (0.00 along a, 0.00 along b and 0.07 along c). The first transition at that point whose mean Kane energy is 1 eV or more lies 0.87 eV higher.", "The polarisations' onsets lie close together: their spread, from where one reaches 1 per μm to where all do, is 0.06 eV.", "Up to 9 eV, the mean ε₂, smoothed, has peaks of 7.1 at 3.4 eV and 8.4 at 5.0 eV.", "The mean index rises by 0.6601 from 656 to 486 nm, for an Abbe number of 2.9, which doesn't count, since the crystal absorbs at or near those wavelengths.", "Sunlight (AM1.5G) offers 6.4 mA/cm² above the band gap of 2.48 eV, of which a film 500 nm thick on a mirror, with no reflection at its front, absorbs 5.9. With only the radiative loss of a perfect absorber with that gap, a film's efficiency would be 11.9%.", "The remaining notes are on the crystal's structure and ground state.", "The magnetic order is undecided, since the lowest states are too close to rank with confidence.", "The gap depends on the order: in r²SCAN and on the same k-points, another state, with a net moment of 6.0 μB per formula unit, has a gap that is 0.25 eV narrower.", "Without a U, the gap in r²SCAN of a compound with moments on an open d shell can be several times too narrow."]}, "run_times": {"this_property": ["HSE06 single point with band energies (28 atoms, 18 k-points, bands at 12 k-points, spin-polarised): 2.2 min on 32 vCPUs (AMD EPYC).", "r²SCAN single point with independent-particle optics, 2 runs (28 atoms, 108 k-points, spin-polarised): 1.8 min (1 k-point for the optics, 107 empty bands) and 2.0 h (179 empty bands) on 16 vCPUs (AMD EPYC).", "Together these used 34 vCPU-hours."]}}